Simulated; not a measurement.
{"formula": "Li2BeSiS4", "space_group": "I-4", "property": "relaxed structure and formation energy", "method": {"name": "r²SCAN", "program": "dft", "known_error": "On compounds other than oxides and halides in our tests, it missed measured formation enthalpies by 0.06 eV per atom and volumes by 1.6% on average. Its competing phases and elements may have used any of our builds. Put on one zero, their energies agreed within 0.13 meV per atom in nine of ten, but about one magnetic run in fifty ended in another state."}, "notes": ["A learned potential took the relaxation's first steps, and DFT finished it. No distortion of lower symmetry was looked for, except any that an order of spins or orbitals brings, so the crystal may be unstable against one.", "The hull is built from a list of measured and predicted phases of these elements, in the same method. Most of those were relaxed by a learned potential and then loosely by DFT, which in a few left the potential's cell as it was.", "A label such as Li1 counts that element's sites, in the structure's order.", "The formation energy is relative to bcc Li, hcp Be, diamond Si and orthorhombic S₈.", "Our list of phases has no other structure of this formula, so none was compared.", "The gap in r²SCAN is typically 20 to 30% too narrow, by our tests."], "values": {"formation_energy_eV_per_atom": -1.223, "energy_above_hull_meV_per_atom": 0, "cohesive_energy_eV_per_atom": 4.15, "band_gap_eV": 3.66, "gap_is_direct": true, "least_direct_gap_eV": 3.66, "density_g_per_cm3": 2.09, "volume_Å3_per_atom": 17.8, "magnetic_order": "none", "dimensions_of_bonding": 3, "is_polar": false, "nearest_neighbours_Å": {"Be–S": 2.12, "Si–S": 2.13, "Li–S": 2.42}, "neighbours": {"Li1": "4 S at 2.42 Å [LiS₄ tetrahedron, angles 103 to 123°]", "Li2": "4 S at 2.45 Å [LiS₄ tetrahedron, angles 104 to 121°]", "Be": "4 S at 2.12 Å [BeS₄ tetrahedron, angles 107 to 114°]", "Si": "4 S at 2.13 Å [SiS₄ tetrahedron]", "S": "1 Be at 2.12 Å, 1 Si at 2.13 Å and 2 Li at 2.42 and 2.45 Å"}, "shortest_distances_of_other_pairs_Å": {"Li–Li": 3.62, "Li–Be": 3.62, "Li–Si": 3.62, "Be–Si": 3.62}, "lowest_mixture_of_other_formulas": [{"formula": "Li2SiS3", "space_group": "Cmc2_1", "share_of_atoms": 0.75, "formation_energy_eV_per_atom": -1.208, "structure_is_from": "the Materials Project"}, {"formula": "BeS", "space_group": "F-43m", "share_of_atoms": 0.25, "formation_energy_eV_per_atom": -1.222, "structure_is_from": "the Materials Project"}], "energy_above_that_mixture_meV_per_atom": -12}, "structure": {"cell": {"a": 5.488, "c": 9.454}, "sites": [["Li", "2a", 0, 0, 0], ["Li", "2c", 0, 0.5, 0.25], ["Be", "2b", 0, 0, 0.5], ["Si", "2d", 0, 0.5, 0.75], ["S", "8g", 0.2033, 0.2516, 0.6226]], "relaxed_in": "r²SCAN", "before_relaxation": {"source": "a calculated one from the Alexandria database", "space_group": "I-4", "cell": {"a": 5.523, "c": 9.482}, "sites": [["Li", "2a", 0, 0, 0], ["Li", "2c", 0, 0.5, 0.25], ["Be", "2b", 0, 0, 0.5], ["Si", "2d", 0, 0.5, 0.75], ["S", "8g", 0.2023, 0.2508, 0.6221]]}}, "notes_on_the_results": {"notes": ["Through its 4 S, each Li shares corners with 4 Li (Li–S–Li 96°), 4 Be and 4 Si. Through its 4 S, Be shares corners with 8 Li and 4 Si. Through its 4 S, Si shares corners with 8 Li and 4 Be.", "The relaxed crystal is itself among the listed phases, one from Alexandria.", "No moments survive from a start with parallel spins.", "The band gap is direct, at Γ."]}, "run_times": {"relaxation_and_ground_state": ["The learned potential PET-MAD, first guess at the structure, which DFT may not use (8 atoms): 13 s on 4 vCPUs (AMD EPYC).", "r²SCAN single point, 2 runs (8 atoms): 3 s (245 k-points) and 8 s (75 k-points, spin-polarised) on 4 vCPUs.", "r²SCAN relaxation (8 atoms, 75 k-points, 5 steps): 9 s on 4 vCPUs (Intel Xeon Platinum 8488C).", "r²SCAN single point with band energies, 2 runs (8 atoms, 75 k-points): 2 s (bands at 3 k-points) and 6 s (bands at 80 k-points) on 4 vCPUs (Intel Xeon 6975P-C).", "Together these used 2.7 vCPU-minutes."]}}